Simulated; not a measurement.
{"formula": "CsNaSnO3", "space_group": "Cmcm", "property": "core-level shift in X-ray photoemission", "of": {"line": "O 1s", "reference": "IrO₂, in space group 136"}, "method": {"name": "r²SCAN without spin–orbit coupling, with a core electron taken out of one atom in a supercell of 36 atoms, and the valence electrons relaxed (ΔSCF). Our own script subtracts the reference crystal's result", "program": "VASP 6.6.1, with our DFT code and pydefect 0.10.1 for a charged supercell's images", "known_error": "In our tests on 16 lines of oxides with a gap, 11 shifts were 0.4 to 1.5 eV above the measured ones, by 1.1 on average, and the others, which were Ti's and those of the narrow-gap Bi₂O₂Se, were up to 0.8 below them."}, "notes": ["The hole leaves the supercell charged. The screening part includes a correction of +0.75 eV for its periodic images, with the electrons' permittivity of 3.0 to 3.5 that our DFT code gives in r²SCAN.", "Counted from the valence band's top, as the known error's measurements of such crystals are too, a shift tells as much of that top as of the atom's charge. Counted from the Fermi level, as most spectra are, the line would lie higher by up to that top's real distance from the conduction band. The top is r²SCAN's, whose error differs between kinds of state, so a small shift between two crystals with unlike tops may be the functional's.", "The sites of O are numbered as the structure lists them, and a value without a site is the mean over its atoms.", "A positive shift is a higher binding energy than the reference's. The initial-state part is from the level's depth in the ground state, and the screening part is positive where the hole is screened less well than in the reference. Satellites, vibrations and surfaces are left out.", "The level's depth is from the crystal's own cell, and the screening part from two runs of the supercell with the same settings, with the hole and without. There the hole's atom is a species of its own, and the others may have softer PAW files.", "The reference was calculated at its measured structure.", "The remaining notes are on the crystal's structure and ground state.", "The gap in r²SCAN is typically 20 to 30% too narrow, by our tests."], "values": {"binding_energy_from_the_valence_band_top_eV": 528.28, "binding_energy_shift_eV": -1.72, "initial_state_part_eV": -3.36, "screening_part_eV": 1.64, "binding_energy_from_the_valence_band_top_by_site_eV": {"O1": 527.62, "O2": 528.61}, "binding_energy_shift_by_site_eV": {"O1": -2.38, "O2": -1.39}, "initial_state_part_by_site_eV": {"O1": -4.07, "O2": -3.0}, "screening_part_by_site_eV": {"O1": 1.68, "O2": 1.61}, "counted_from": "the valence band's top", "reference_counted_from": "the Fermi level"}, "structure": {"cell": {"a": 6.118, "b": 11.572, "c": 5.837}, "sites": [["Cs", "4c", 0, 0.2311, 0.25], ["Na", "4c", 0, 0.9217, 0.25], ["Sn", "4c", 0, 0.5541, 0.25], ["O", "4c", 0, 0.7212, 0.25], ["O", "8e", 0.2811, 0, 0]], "relaxed_in": "r²SCAN", "starting_structure": "a calculated one from the Open Quantum Materials Database"}, "ground_state": {"method": "r²SCAN", "program": "our DFT code", "energy_above_hull_meV_per_atom": 48, "magnetic_order": "none"}, "notes_on_the_results": {"notes": ["The remaining notes are on the crystal's structure and ground state.", "The crystal's relaxation began in space group C2/c with 12 atoms in the primitive cell, and ended within 0.03 Å of the higher symmetry of space group Cmcm."]}, "run_times": {"this_property": ["Our DFT code, r²SCAN DFPT permittivity and Born charges with their ground state (12 atoms, 90 k-points, further k-points of its own for the field's response): 31 s on 16 vCPUs (Intel Xeon).", "pydefect, image-charge correction: 2 s on 4 vCPUs (AMD EPYC).", "Its runs, timed or not, include those on its reference."]}}